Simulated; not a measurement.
{"formula": "Ba3CaLa2Cu6O13", "space_group": "Cm", "property": "Bader charges", "method": {"name": "r²SCAN+U (U = 3 eV on Cu), with Bader's analysis of the density", "program": "our DFT code", "known_error": "In our tests on over 100 crystals, our DFT code's and VASP's mean charges of an element differed by 0.01 e in the median, and by about 0.3 e at most, in perchlorates, where our DFT code's match a calculation with all the electrons."}, "notes": ["Sites are numbered by element in the order of the structure's list, and are given only where an element's atoms differ by 0.05 e or more.", "A Bader charge is not an oxidation state: in a salt it's usually smaller, and in an alloy it also counts how the atoms share the space.", "Our own script averages the atoms' charges, and gives any maximum of the density on a bond between two like atoms of a non-metal or metalloid to those atoms.", "The remaining notes are on the crystal's structure and ground state.", "In our tests on ten oxides and oxychlorides of divalent Cu, the gap in r²SCAN with a U missed measured ones by 0.4 eV on average, and was from 1.0 too narrow to 0.4 too wide.", "r²SCAN+U can choose the wrong magnetic order, or give one to a crystal that really has none."], "values": {"mean_charges_e": {"Ba": 1.55, "Ca": 1.59, "La": 2.12, "Cu": 1.02, "O": -1.28}, "charges_of_unlike_sites_e": {"Cu1": 1.09, "Cu2": 0.9, "Cu3": 1.08, "O1": -1.29, "O2": -1.29, "O3": -1.18, "O4": -1.28, "O5": -1.28, "O6": -1.3, "O7": -1.29, "O8": -1.28, "O9": -1.28}, "mean_basin_volumes_Å3": {"Ba": 23.4, "Ca": 11.3, "La": 17.7, "Cu": 12.1, "O": 13.0}}, "structure": {"cell": {"a": 7.741, "b": 7.833, "c": 11.838, "beta": 89.86}, "sites": [["Ba", "2a", 0, 0, 0], ["Ba", "2a", 0.0029, 0, 0.3878], ["Ba", "2a", 0.4966, 0, 0.0045], ["Ca", "2a", 0.5012, 0, 0.7034], ["La", "2a", 0.5065, 0, 0.4099], ["La", "2a", 0.9997, 0, 0.6956], ["Cu", "4b", 0.249, 0.2505, 0.5526], ["Cu", "4b", 0.2542, 0.2257, 0.2034], ["Cu", "4b", 0.2502, 0.2502, 0.8378], ["O", "2a", 0.2506, 0, 0.8267], ["O", "2a", 0.2541, 0, 0.5541], ["O", "2a", 0.3292, 0, 0.235], ["O", "2a", 0.7452, 0, 0.5659], ["O", "2a", 0.7507, 0, 0.8286], ["O", "4b", 0.219, 0.2906, 0.3511], ["O", "4b", 0.2503, 0.2569, 0.0521], ["O", "4b", 0.4983, 0.2445, 0.5585], ["O", "4b", 0.5004, 0.2506, 0.8257]], "relaxed_in": "r²SCAN+U (U = 3 eV on Cu)", "starting_structure": "a calculated one from the Materials Project"}, "ground_state": {"method": "r²SCAN+U", "program": "our DFT code", "energy_above_hull_meV_per_atom": 19, "magnetic_order": "antiferromagnetic"}, "run_times": {"this_property": ["Our DFT code, r²SCAN+U single point with Bader charges (25 atoms, 100 k-points, spin-polarised): 2.9 min on 16 vCPUs (AMD EPYC)."]}}